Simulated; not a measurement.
{"formula": "PdGa2Al", "space_group": "Cmcm", "property": "optical response and colour of a metal", "method": {"name": "r²SCAN", "program": "dft", "known_error": "In our tests on 21 metals, its reflectance near 633 nm missed the measured one by 4 percentage points in the median, but by 19 to 28 in copper, TiN and AuAl₂, and in an earlier test by 38 in VN."}, "notes": ["The spectrum is that of independent particles, without local fields or spin–orbit coupling. The free electrons' damping isn't calculated, but taken as 0.1 eV. The transitions between bands are smeared by 0.1 eV, and their lifetimes, which would smooth peaks and dips, are left out.", "A reflectance is a flat surface's at normal incidence, and the colour is that of its mirror reflection in daylight. They and ε are means over polarisations. The film is free-standing and has that mean ε, and the sunlight is AM1.5G. The sphere is far smaller than the wavelength, and a value for a range is a mean over photon energy. The dip is the lowest clear local minimum from 390 to 750 nm, and its place is only rough.", "The lowest plasmon is taken as the first energy at which ε₁ rises through zero with an ε₂ under 2, or under 5 if that zero is sharp. The strongest peak of energy loss can lie far higher. Over 8 eV ε₁ often grazes zero, so the plasmon can be many eV wide, and another zero could have counted. Its energy hasn't been tested against measurement."], "values": {"unscreened_plasma_energy_of_free_electrons_eV": 5.86, "least_unscreened_plasma_energy_over_polarisations_eV": 5.22, "polarisation_of_plasmon_and_onset": "along a", "lowest_plasmon_eV": 15.41, "interband_onset_eV": null, "reflectance_percent": {"450 nm": 70, "550 nm": 67, "633 nm": 64, "650 nm": 64}, "permittivity_at_633_nm": {"ε1": -1.6, "ε2": 36}, "dip_in_reflectance": {"wavelength_nm": 690, "reflectance_percent": 63}, "interband_ε2": {"0.5 eV": 38, "0.75 eV": 44, "1 eV": 39, "1.25 eV": 36, "1.5 eV": 36, "2 eV": 36, "3 eV": 17, "5 eV": 6.7}, "plasmonic_quality_−ε1/ε2_at_633_nm": 0.04, "colour_CIELAB": {"L*": 85, "a*": 0, "b*": -2, "C*": 2}, "sunlight_absorbed_by_an_opaque_piece_percent": 33, "daylight_through_a_10_nm_film_percent": 11, "width_of_hyperbolic_range_eV": 0.0, "absorption_of_a_small_sphere_in_water_um2_per_um3": {"400 to 700 nm": 8.9, "700 to 1350 nm": 3.6}, "mean_interband_ε2_from_800_to_2500_nm": 39}, "structure": {"cell": {"a": 3.723, "b": 8.756, "c": 8}, "sites": [["Pd", "4c", 0, 0.2113, 0.25], ["Ga", "8f", 0, 0.3613, 0.538], ["Al", "4c", 0, 0.9225, 0.25]], "relaxed_in": "r²SCAN", "starting_structure": "a calculated one from the Alexandria database"}, "ground_state": {"method": "r²SCAN", "program": "dft", "energy_above_hull_meV_per_atom": 106, "magnetic_order": "none"}, "notes_on_the_results": {"notes": ["The free electrons' plasma energy is 5.86 eV (6.7 along a, 5.2 along b and 5.6 along c). The plasmon is given for light polarised along a, where the crystal conducts best. With the transitions between bands, the lowest plasmon lies at 15.41 eV, where that polarisation's ε₁ rises through zero and ε₂, with the free electrons' part, is 0.60.", "Up to 8 eV, the mean ε₂ of the transitions between bands has a local peak of 45 at 0.8 eV. For light polarised along a, the ε₂ of the transitions between bands is already over 1 at 0.3 eV, the lowest energy that is looked at, so no onset is given. A clear window, in which it stays under 1 just above the plasmon, is looked for only where the plasmon lies under 5 eV.", "At 633 nm, by axis, ε is −7.9 + 33i along a, 6.1 + 45i along b and −2.9 + 31i along c. Depending on the polarisation, it reflects 66% along a, 64% along b and 62% along c, a contrast of 3 points by the unrounded values.", "The absorption of a small sphere of it in water has no strong, clear peak between 0.5 and 5 eV, but rises to 81 μm² per μm³ by 5 eV. The sphere's plasmon needs ε₁ near −3.5 and a small ε₂.", "From 0.90 eV to 2.11 eV, ε₁ is negative for one polarisation and positive for another. But to count as hyperbolic it has to be larger in size than ε₂ in both, and no such range is 0.05 eV wide. Within that stretch it comes nearest at 1.25 eV, where ε is −14 + 39i along a, 13 + 36i along b and −3.0 + 39i along c."]}, "run_times": {"this_property": ["r²SCAN single point with independent-particle optics (8 atoms, 432 k-points, 216-point k-mesh for the optics, 98 bands, k·p interpolation between the k-points): 1.8 min on 4 vCPUs (AMD EPYC)."]}}